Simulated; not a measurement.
{"formula": "YNiAl2", "space_group": "Pnma", "property": "Bader charges", "method": {"name": "r²SCAN, with Bader's analysis of the density", "program": "our DFT code", "known_error": "In our tests on over 100 crystals, our DFT code's and VASP's mean charges of an element differed by 0.01 e in the median, and by about 0.3 e at most, in perchlorates, where our DFT code's match a calculation with all the electrons."}, "notes": ["Sites are numbered by element in the order of the structure's list, and are given only where an element's atoms differ by 0.05 e or more.", "A Bader charge is not an oxidation state: in a salt it's usually smaller, and in an alloy it also counts how the atoms share the space.", "Our own script averages the atoms' charges, and gives any maximum of the density on a bond between two like atoms of a non-metal or metalloid to those atoms.", "Electrons between the atoms, as in an electride, count as an atom's unless the density has a maximum there."], "structure": {"cell": {"a": 15.036, "b": 6.813, "c": 5.512}, "sites": [["Y", "4c", 0.1046, 0.25, 0.2257], ["Y", "4c", 0.3619, 0.25, 0.5221], ["Ni", "4c", 0.183, 0.25, 0.7573], ["Ni", "4c", 0.4284, 0.25, 0.0076], ["Al", "8d", 0.0425, 0.0578, 0.7122], ["Al", "8d", 0.2109, 0.5551, 0.5247]], "relaxed_in": "r²SCAN", "starting_structure": "a calculated one from the Alexandria database"}, "values": {"mean_charges_e": {"Y": 1.57, "Ni": -3.05, "Al": 0.74}, "charges_of_unlike_sites_e": {"Ni1": -2.73, "Ni2": -3.37, "Al1": 0.82, "Al2": 0.66}, "mean_basin_volumes_Å3": {"Y": 16.0, "Ni": 26.6, "Al": 14.0}}, "ground_state": {"method": "r²SCAN", "program": "our DFT code", "energy_above_hull_meV_per_atom": 29, "magnetic_order": "none"}, "notes_on_the_results": {"notes": ["The remaining notes are on the crystal's structure and ground state.", "The crystal lies 29 meV per atom above another structure of this formula, one from the Materials Project in space group Cmcm."]}, "run_times": {"this_property": ["Our DFT code, r²SCAN single point with Bader charges (32 atoms, 180 k-points): 83 s on 16 vCPUs (Intel Xeon)."]}}